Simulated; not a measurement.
{"step": "Rh(EtCp)(CO)2* → Rh(cyclo[C(CHCH3)CHCHCHCH])(CO)2* + H*", "covered_by": "(EtCp)*, 2 in the cell, or 1.3 a nm²", "abbreviations": {"EtCp": "ethylcyclopentadienyl, C7H9"}, "face": "Rh(111)", "about": "Part of a network of reactions for the thermal atomic layer deposition of Rh on itself. The slab was cut from the crystal at rev-vdW-DF2's lattice (a = 3.811 Å), and is 6.6 Å thick, with its lowest 50% of atoms held. In rev-vdW-DF2's tests of this slab with Cl, CO and an adatom, a finer k-mesh than the energies' moved an energy of adsorption by up to 0.01 eV (0.6%), a wider cell (where the site was the same) by 0.04 eV (2.1%), and more held layers by 0.06 eV (3.0%), where the percentages are of those energies' mean size. The clean slab has no moment in rev-vdW-DF2, but r²SCAN+rVV10 has a magnetic state that is 3 meV an atom lower, which isn't used.", "method": "Plane-wave PAW DFT in our DFT code. rev-vdW-DF2 made the structures and vibrations, from starts that learned potentials proposed, and r²SCAN+rVV10, optB88-vdW and RPBE are single points on those structures. optB88-vdW is close kin to rev-vdW-DF2, so their agreement shows little. RPBE has no dispersion, so it binds large fragments too weakly, to the slab and to each other. A star marks what is adsorbed. Energies are electronic, with no zero-point energy unless they say so. PET-MAD ran with D3 dispersion. The slab is Rh100, with its lowest 50 atoms held, in a cell of 1.57 nm² by 25 Å, with a dipole correction. Its k-mesh is 2×2 shifted for structures and 3×3 for energies, which are extrapolated from a Gaussian smearing of 0.2 eV. Each energy had a search for lower electronic states. rev-vdW-DF2's also tested for a magnet, and the other methods have spin only where it found one. In a bond or a structure the slab's atoms are marked (s) and the layer's (l), and z is from the slab's highest atom under the layer alone. Atoms count as bonded within 1.22 times the sum of their covalent radii plus 0.1 Å, and hollows of different stacking aren't told apart. Wavenumbers are with the slab held still, so by the reduced mass the stretch of a bond to one of its atoms is too low, by up to about half where that atom is much the lighter. The layer is held still too, so the stretch of a heavy atom's bond to one of its light atoms can be several times too low. The layer's copies are spectators, and whatever the equation names is added to them. Every structure has that same count, which stay whole on the slab but are arranged anew, and its energy is taken against the layer alone, as its own search arranged it, which needn't be the lowest way. What is added can squeeze the spectators into the rest of a small cell, which can cost more than on a wide face at this coverage. Only a metal atom that is added, bare or in a complex, may bond to spectators, and not if one of its ligands is their like. Any other bond to one counts as another species, and so as another step. Whether such a layer would form, or last at a process's temperature, isn't tested here. Each reactant and product is at its lowest found, in a cell of its own with the whole layer. But Rh(EtCp)(CO)2* was sought by landing the free molecule, so a lower form may lie behind a barrier. A path may pass through such a form, and the values still count from the given one.", "the_layer_alone_in_rev-vdW-DF2": {"copies_by_their_bonds": {"C to 1 Rh (×5)": 2}}, "search": "The learned potential PET-MAD began 18 scans and 40 guesses with the bonds half made, tried tops in 64 further arrangements of the spectators, and refined the lowest. DFT tried 3 of its lowest paths, and a lower one may exist. Moves between sites, of the spectators too, are taken to be faster than the step.", "known_errors": ["Against 15 barriers of small molecules on Ru, Rh, Ir and NiAl, derived from measurements (three are those of functionals that match molecular beams, one of them RPBE), the mean absolute error was 0.41 eV (46% of the mean size) in rev-vdW-DF2, 0.50 (55%) in r²SCAN+rVV10, 0.35 (39%) in optB88-vdW and 0.16 (18%) in RPBE. On average rev-vdW-DF2 put the 7 from the gas 0.56 eV (77%) too low, the 5 splittings on the surface 0.29 eV (31%) too low and the 3 recombinations 0.28 eV (22%) too high. In rev-vdW-DF2, 29 differences between them of over 0.2 eV (0.87 on average) were 58% off, and 86% had the right sign. So rev-vdW-DF2 missed our pass mark (0.2 eV and 25%, with differences under 50% off and 85% right in sign). RPBE met it. Trends between faces are barely tested. No measured case had a halogen, a precursor or a large ligand, or was on Mo or a silicide.", "In all 26 whole reactions that were checked against tabulated enthalpies (of metal halides, carbonyls and RuO₄), all four methods put the way from the gaseous precursor to the film too far uphill, by a mean 1.6 to 1.9 eV a molecule (47% to 57% of the mean size). Their spread doesn't show this error, and how it's shared among the steps is unknown.", "That check is of clean faces. Among spectators only two values were checked, water's binding among O on Ru and CO's barrier to burning among O on Rh (with 0.44 of a layer, against the measured 0.5), and the mean absolute error was 0.18 eV (20% of the mean size) in rev-vdW-DF2, 0.33 (37%) in r²SCAN+rVV10, 0.18 (21%) in optB88-vdW and 0.27 (30%) in RPBE. These are too few for a pass.", "A lower arrangement may exist. A fragment that is no step's reactant has seldom had such a start.", "Of 161 random states and tops on covered faces, a search twice as long from another seed found one lower by over 0.1 eV for 29 (18%), by 1.12 eV at most, and only a higher one for 25. It found one for 1 of the 2 that had none.", "In 14 random cases with no spin in the narrower cells, VASP's r²SCAN+rVV10 gave the saddles' heights over their two ends within 0.008 eV of this program's on average (1.0% of their mean size), and 0.04 eV at worst."], "outcome": "The top is a saddle that was converged on DFT's forces, with a negative curvature along its mode. DFT relaxations from its two sides gave the structures before and after it. Those could stop at 0.05 eV/Å, so either may be a shelf and no true minimum.", "top_above_the_reactants_eV": {"covered": {"rev-vdW-DF2": 0.58, "r²SCAN+rVV10": 0.55, "optB88-vdW": 0.66, "RPBE": 0.81, "range": "0.26 eV, 40% of their mean size (0.11 eV without RPBE)"}}, "top_above_the_free_molecule_eV": {"covered": {"rev-vdW-DF2": -2.86, "r²SCAN+rVV10": -3.41, "optB88-vdW": -2.9, "RPBE": -0.17, "range": "3.24 eV, 139% of their mean size (0.55 eV without RPBE)", "signs": "agree"}, "clean": {"rev-vdW-DF2": -2.84, "r²SCAN+rVV10": -3.39, "optB88-vdW": -2.8, "RPBE": -0.52}}, "rise_of_the_top_from_the_clean_face_eV": {"rev-vdW-DF2": -0.02, "r²SCAN+rVV10": -0.02, "optB88-vdW": -0.1, "RPBE": 0.35, "range": "0.45 eV, 367% of their mean size (0.08 eV without RPBE)", "signs": "differ, but only by RPBE's"}, "entrance": "PET-MAD pressed the molecule through the layer onto the slab and lifted it off in several ways, and DFT relaxed only the highest point of the lowest one or two, with the height of its centre held and springs that keep its bonds from stretching far, which can raise it. A point whose layer then moved by over 0.8 Å is passed over, so the easiest way in may be lower. It lay 4.9 Å from the slab, and at -0.30 eV against the free molecule in rev-vdW-DF2. So no clear barrier over the gas was seen, but the potential may hide one further in.", "rates": {"about": "By transition-state theory, at kT/h over the highest in free energy of the top and the two sides, with no tunnelling, diffusion or count of equivalent paths. Where two fragments meet, a constant is per site, and is to be multiplied by both coverages. The adsorbate's atoms vibrate harmonically on a rigid slab, with imaginary modes and those under 50 cm⁻¹ raised to that, which understates the entropy of what is loosely bound. They leave out the layer's own vibrations and the entropy of its arrangements. The products apart have no energy here, so no rise to them is counted.", "°C": [200, 300, 400], "forward": {"rev-vdW-DF2_zero_point_change_to_the_top_eV": -0.18, "rev-vdW-DF2_prefactor_over_the_top_at_300_°C_per_s": "1.5e+12", "log10_rate_constant_per_s": {"rev-vdW-DF2": [7.8, 8.6, 9.2], "r²SCAN+rVV10": [8.1, 8.9, 9.4], "optB88-vdW": [6.9, 7.9, 8.6], "RPBE": [5.3, 6.6, 7.5], "range": [2.8, 2.3, 1.9], "range_without_RPBE": [1.2, 1.0, 0.8]}}, "from_the_gas": {"about": "Of an ideal gas that is trapped at every collision, and then either leaves or takes this step, on 15 sites a nm². It assumes a free way to where the path begins, which may be a ready hole in the layer, so the real chance may be orders of magnitude lower.", "collisions_per_site_and_s_at_10_Pa": [5100.0, 4600.0, 4300.0], "log10_chance_per_collision_if_the_way_in_is_free": {"rev-vdW-DF2": [0.0, 0.0, 0.0], "r²SCAN+rVV10": [0.0, 0.0, 0.0], "optB88-vdW": [0.0, 0.0, 0.0], "RPBE": [-3.3, -3.8, -4.1], "range": [3.3, 3.8, 4.1], "range_without_RPBE": [0.0, 0.0, 0.0]}}}, "in_rev-vdW-DF2": {"apart": {"Rh(EtCp)(CO)2*": "Rh to 3 Rh; C to 1 Rh (×2)"}, "along_the_path": {"before": {"eV_against_the_top_on_the_structures_mesh": -0.55, "parting_C6–H8_Å": 1.12, "bonded": "Rh to 3 Rh; C to 1 Rh (×2)"}, "top": {"eV_against_the_top_on_the_structures_mesh": 0.0, "parting_C6–H8_Å": 1.55, "bonded": "Rh to 3 Rh; C to 1 Rh (×3); H to 1 Rh"}, "after": {"eV_against_the_top_on_the_structures_mesh": -0.57, "parting_C6–H8_Å": 2.51, "bonded": "Rh to 3 Rh; C to 1 Rh (×3); H to 3 Rh"}}, "at_the_top": {"bonds_to_the_slab_Å": {"Rh1–Rh(s)": [2.64, 2.7, 2.74], "C6–Rh(s)": [2.38], "H8–Rh(s)": [1.67], "C18–Rh(s)": [1.93], "C20–Rh(s)": [1.94]}, "own_bonds_Å": {"C2–C6": 1.52, "Rh1–C9": 2.46, "C6–C9": 1.46, "Rh1–C10": 2.29, "C9–C10": 1.44, "Rh1–C12": 2.23, "C10–C12": 1.43, "Rh1–C14": 2.24, "C12–C14": 1.43, "Rh1–C16": 2.35, "C9–C16": 1.44, "C14–C16": 1.43, "Rh1–C18": 2.05, "C18–O19": 1.19, "Rh1–C20": 2.05, "C20–O21": 1.19}, "bader_charge_e": -0.37, "bader_charges_e": {"Rh1": 0.41, "C2": 0.03, "C6": -0.07, "C9": -0.04, "C10": -0.1, "C12": -0.08, "C14": -0.09, "C16": -0.1, "C18": 0.8, "O19": -1.13, "C20": 0.8, "O21": -1.13}, "work_function_eV": {"the_layer_alone": 4.13, "with_it": 3.99}, "wavenumbers_cm-1": "922i 56 68 73 75 104 108 134 140 179 203 209 218 227 234 251 314 360 386 398 418 441 461 471 516 527 566 610 646 764 778 808 847 856 876 888 973 1007 1019 1032 1039 1066 1182 1222 1272 1315 1344 1354 1378 1418 1431 1442 1634 1736 1751 2906 2938 2972 2986 3121 3129 3138 3157", "to_the_nearest_spectators_Å": ["H17–H(l) 2.24", "C20–H(l) 2.74"], "structure_Å": "Rh1 0.00 0.00 2.06; C2 -2.09 4.10 2.98; H3 -2.39 4.05 4.04; H4 -1.03 4.42 2.94; H5 -2.68 4.88 2.48; C6 -2.31 2.76 2.29; H7 -3.38 2.56 2.13; H8 -1.33 3.06 1.12; C9 -1.65 1.61 2.91; C10 -0.41 1.61 3.64; H11 0.25 2.46 3.76; C12 -0.22 0.33 4.25; H13 0.60 0.05 4.91; C14 -1.28 -0.51 3.82; H15 -1.43 -1.55 4.09; C16 -2.15 0.26 2.98; H17 -3.05 -0.10 2.49; C18 1.94 0.63 1.86; O19 2.76 0.90 2.69; C20 0.69 -1.93 1.90; O21 1.14 -2.64 2.74; Rh(s) 0.22 -1.82 0.02; Rh(s) -1.15 0.53 -0.26; Rh(s) 1.61 0.58 -0.04; Rh(s) -2.47 2.85 -0.08; H(l) -5.14 0.69 2.33; H(l) -1.19 -3.83 2.48"}}, "run_times": ["a search for a fragment's layers with the learned potential PET-MAD (196 atoms): 5,414 s on 16 vCPUs (AMD EPYC).", "anneals by molecular dynamics, and relaxations with a learned potential, and not DFT (132 atoms): 115 s on one shared H100.", "relaxations with a learned potential, and not DFT (132 atoms): 2 s on one shared H100.", "rev-vdW-DF2 relaxation of a slab in our DFT code, 4 runs (132 atoms): 278 to 805 s each on 16 vCPUs (AMD EPYC).", "rev-vdW-DF2 single point on a slab in our DFT code, with a search for lower electronic states, 4 runs (132 to 153 atoms): 205 to 1,802 s each on 16 vCPUs (AMD EPYC, Intel Xeon).", "a search for a fragment's poses with the learned potential PET-MAD (121 atoms): 2,122 s on 16 vCPUs (AMD EPYC).", "a search for a step's saddles with the learned potential PET-MAD, 2 runs (121 to 153 atoms): 1,631 to 4,592 s each on 16 vCPUs (AMD EPYC, Intel Xeon).", "a search for a fragment's poses among spectators with the learned potential PET-MAD (153 atoms): 3,088 s on 16 vCPUs (Intel Xeon).", "rev-vdW-DF2 search for a saddle and its ends in our DFT code, with the learned potential PET-MAD choosing the steps (153 atoms): 2,003 s on 16 vCPUs (AMD EPYC).", "r²SCAN+rVV10 single point on a slab in our DFT code, with a search for lower electronic states, 2 runs (132 to 153 atoms): 528 to 764 s each on 16 vCPUs (AMD EPYC, Intel Xeon).", "optB88-vdW single point on a slab in our DFT code, with a search for lower electronic states, 2 runs (132 to 153 atoms): 127 to 166 s each on 16 vCPUs (AMD EPYC).", "RPBE single point on a slab in our DFT code, with a search for lower electronic states, 2 runs (132 to 153 atoms): 193 to 255 s each on 16 vCPUs (Intel Xeon).", "rev-vdW-DF2 force constants of an adsorbate by finite differences in our DFT code, 4 runs (153 atoms): 1,257 to 1,741 s each on 16 vCPUs (AMD EPYC, Intel Xeon)."]}